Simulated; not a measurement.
{"formula": "HgCdO2", "space_group": "R-3m", "property": "point defect", "of": {"defect": "Li on Hg's site"}, "method": {"name": "r²SCAN supercell at one k-point, searched from several starting structures in PBEsol, corrected for its size, and set against HSE06's band edges", "program": "VASP 6.6.1, with our DFT code for the band edges and the permittivity, and pydefect 0.10.1 for the correction", "known_error": "Twenty-four acceptors' levels were 0.26 eV from measured ones on average, and mostly too deep; formation energies were 0.5 eV off for Schottky and Frenkel pairs, nearly all in halides, and a like calculation of neutral oxygen vacancies was 0.8 eV off."}, "notes": ["Charges from +1 to −1 were calculated, in a supercell of 48 atoms whose images lie 9.6 Å apart. There, at one mean-value k-point, away from Γ, VASP relaxed seven defect structures with PBEsol, and then, with r²SCAN, the best at each charge that the defect held. A relaxation stops, often at its first step in the second functional, once it is predicted to gain under 4 meV more in the first or 8 meV in the second, and that gain is counted. One that runs out of steps may have up to 50 meV left. The size correction (after Kumagai and Oba) uses a static permittivity of 7.4 to 10.5 by axis.", "Only the nearest neighbours are listed, so longer bonds may be left out.", "The remaining notes are on the crystal's structure and ground state.", "The gap of an oxide of Zn, Cd, In or tetravalent Sn in r²SCAN is often half the real one."], "caution": "Some of these results are doubtful; see the notes after them.", "values": {"stable_charges": null, "transition_levels": null, "formation_energy_with_fermi_level_at_valence_band_top_eV": null, "formation_energy_with_fermi_level_in_mid_gap_eV": null}, "structure": {"cell": {"a": 3.49, "c": 18.682}, "sites": [["Hg", "3a", 0, 0, 0], ["Cd", "3b", 0, 0, 0.5], ["O", "6c", 0, 0, 0.1057]], "relaxed_in": "r²SCAN", "starting_structure": "a calculated one from the Materials Project"}, "ground_state": {"method": "r²SCAN", "program": "our DFT code", "energy_above_hull_meV_per_atom": 0, "magnetic_order": "none"}, "notes_on_the_results": {"notes": ["The band edges are HSE06's, by our DFT code, 1.9 eV apart. Aligned by the mean electrostatic potential, HSE06's valence-band top lies 0.70 eV below r²SCAN's, and its conduction-band bottom 0.35 eV above r²SCAN's, whose gap is 0.87 eV with the supercell's settings. These values leave out spin–orbit coupling, which widens the ground state's gap by 0.04 eV. Unless it is said below, a deep level stays put while those edges move, so its depth changes by that edge's shift.", "The defect's levels aren't settled, since at a charge of +1 the whole cell rearranged. Started from the same rearrangement, the perfect supercell gains nothing that matters in PBEsol, so the rearrangement is the defect's own, and reaches too far for this cell.", "The study goes on without counting those runs of the defect, so none of the numbers below is settled. That leaves no calculated state at a charge of +1, though one there may be stable. It may lie far lower, so any formation energy below may be far too high, and any charge beyond those that were calculated is a guess. As the Fermi level rises through the gap, the defect's charge goes from 0 to −1. (0/−1) lies 0.64 eV above the valence-band top and 1.27 eV below the conduction-band bottom: its hole traps itself on a single O (one with 3 Cd and 1 Li neighbours), though it is at the point of spreading. That comes from the closed shell's own orbital, counted from the band edge, which avoids the self-interaction that spreads such a carrier. This level moves with that edge, so HSE06's shift is no part of its depth. In our tests a carrier that spreads this far over its neighbours came out 0.2 to 0.3 eV too deep in a cell of the usual size.", "At a charge of −1, it has 2 O at 1.82 Å, where Hg had 2 O at 1.97 Å. At a charge of 0 the defect has the trapped hole. 32% of its orbital is on one O, with 22% in all on three more O and 7% on one Cd, up to 4.6 Å away. The first O's bond to Li, of 1.82 Å, lengthens by 0.09 Å, and its 3 bonds to Cd, of 2.27 Å, change by between −0.01 and +0.07 Å.", "Formation energy, not settled: 2.13 eV with the Fermi level in mid-gap (2.45 eV at the valence-band top and 1.17 eV at the conduction-band bottom), with chemical potentials, counted from the elements at 0 K, of −2.80 eV for Li and 0.00 eV for Hg, in equilibrium with elemental Hg, solid CdO from the Materials Project and solid Li₂HgO₂ from our own calculations. By these energies the crystal can't form from O₂ at 1000 K and 1 bar (−1.10 eV for O), so the growth that needs the least of that gas is taken, whether or not it is the best.", "At a charge of 0 the defect can capture an electron from the conduction-band bottom, which frees 1.27 eV. Its luminescence isn't settled, since its levels aren't, so these numbers are only for information. The atoms then move, by 1.3 amu^½ Å in mass-weighted distance, and give 0.30 eV to phonons, so the emission peaks at 0.97 eV. Of that relaxation, 0.16 eV is the correction for the cell's size, mostly for the ions' polarisation beyond it. The motion and its forces are only those within the cell. By the forces that set off that motion, the phonons' mean energy is 65 meV, and so the Huang–Rhys factor is 4.7. That makes the band 0.33 eV wide at half its height in the cold, and 0.36 eV at 300 K. The two states' parabolas cross 0.77 eV up, which is the classical barrier to capture without light. Any error in HSE06's gap passes into these energies.", "At a charge of +1 at least one starting structure didn't settle, or rearranged the whole cell, and is left out.", "These further numbers aren't settled. A state at a charge of +1 isn't counted, since the whole cell rearranged. If it is counted, then by r²SCAN's own states, at +1, 0 and −1, without the trapped one, the uncounted state at a charge of +1 misses being stable by 0.53 eV."]}, "run_times": {"this_property": ["Our DFT code, HSE06 single point (4 atoms, 256 k-points): 15 s on 16 vCPUs (AMD EPYC).", "Our DFT code, r²SCAN single point with band energies (4 atoms, 432 k-points, bands at 4 k-points): 5 s on 4 vCPUs (AMD EPYC).", "Our DFT code, r²SCAN DFPT Γ-point phonons, permittivity and Born charges with their ground state (4 atoms, 432 k-points, 1,372-point k-mesh for the density and further k-points of its own for the field's response): 41 s on 16 vCPUs (AMD EPYC).", "pydefect, finite-size charge corrections, 10 runs: 2 to 3 s each on 4 vCPUs (AMD EPYC), summing to 21 s.", "Its runs, timed or not, include those on the perfect crystal, and any on an element, but not those behind its hull of competing phases."]}}